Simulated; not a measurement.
{"formula": "SrCu6As4", "space_group": "I4/mmm", "property": "optical response and colour of a metal", "method": {"name": "r²SCAN", "program": "dft", "known_error": "In our tests on 21 metals, its reflectance near 633 nm missed the measured one by 4 percentage points in the median, but by 19 to 28 in copper, TiN and AuAl₂, and in an earlier test by 38 in VN."}, "notes": ["The spectrum is that of independent particles, without local fields or spin–orbit coupling. The free electrons' damping isn't calculated, but taken as 0.1 eV. The transitions between bands are smeared by 0.1 eV, and their lifetimes, which would smooth peaks and dips, are left out.", "A reflectance is a flat surface's at normal incidence, and the colour is that of its mirror reflection in daylight. They and ε are means over polarisations. The film is free-standing and has that mean ε, and the sunlight is AM1.5G. The sphere is far smaller than the wavelength, and a value for a range is a mean over photon energy. The dip is the lowest clear local minimum from 390 to 750 nm, and its place is only rough.", "r²SCAN puts the filled d bands of Cu too high, so any transitions from them begin too low, in a true metal by some tenths of an eV.", "The lowest plasmon is taken as the first energy at which ε₁ rises through zero with an ε₂ under 2, or under 5 if that zero is sharp. The strongest peak of energy loss can lie far higher. Over 8 eV ε₁ often grazes zero, so the plasmon can be many eV wide, and another zero could have counted. Its energy hasn't been tested against measurement."], "values": {"unscreened_plasma_energy_of_free_electrons_eV": 4.24, "least_unscreened_plasma_energy_over_polarisations_eV": 3.85, "polarisation_of_plasmon_and_onset": "across c", "lowest_plasmon_eV": 15.13, "interband_onset_eV": null, "reflectance_percent": {"450 nm": 37, "550 nm": 34, "633 nm": 43, "650 nm": 43}, "permittivity_at_633_nm": {"ε1": -0.35, "ε2": 9.4}, "dip_in_reflectance": {"wavelength_nm": 530, "reflectance_percent": 32}, "interband_ε2": {"0.5 eV": 41, "0.75 eV": 25, "1 eV": 16, "1.25 eV": 14, "1.5 eV": 16, "2 eV": 9.1, "3 eV": 10, "5 eV": 8.8}, "plasmonic_quality_−ε1/ε2_at_633_nm": 0.04, "colour_CIELAB": {"L*": 67, "a*": 8, "b*": 1, "C*": 8}, "sunlight_absorbed_by_an_opaque_piece_percent": 49, "daylight_through_a_10_nm_film_percent": 47, "width_of_hyperbolic_range_eV": 0.0, "absorption_of_a_small_sphere_in_water_um2_per_um3": {"400 to 700 nm": 18, "700 to 1350 nm": 10}, "mean_interband_ε2_from_800_to_2500_nm": 20}, "structure": {"cell": {"a": 4.149, "c": 21.365}, "sites": [["Sr", "2a", 0, 0, 0], ["Cu", "4d", 0, 0.5, 0.25], ["Cu", "8g", 0, 0.5, 0.1229], ["As", "4e", 0, 0, 0.1873], ["As", "4e", 0, 0, 0.4383]], "relaxed_in": "r²SCAN", "starting_structure": "a calculated one from the Alexandria database"}, "ground_state": {"method": "r²SCAN", "program": "dft", "energy_above_hull_meV_per_atom": 21, "magnetic_order": "none"}, "notes_on_the_results": {"notes": ["The free electrons' plasma energy is 4.24 eV (4.4 across c and 3.9 along c). The plasmon is given for light polarised across c, where the crystal conducts best. That polarisation's ε₁ first rises through zero at 1.71 eV, but with an ε₂ of 6.9 that is too damped to count as a plasmon. The lowest zero that is sharp, or has little loss, is the plasmon at 15.13 eV.", "Up to 8 eV, the mean ε₂ of the transitions between bands has local peaks of 11 at 4.1 eV and 7.1 at 7.0 eV. For light polarised across c, the ε₂ of the transitions between bands is already over 1 at 0.3 eV, the lowest energy that is looked at, so no onset is given. A clear window, in which it stays under 1 just above the plasmon, is looked for only where the plasmon lies under 5 eV.", "At 633 nm, by axis, ε is 3.0 + 8.4i across c and −7.1 + 12i along c. Depending on the polarisation, it reflects 34% across c and 60% along c, a contrast of 26 points.", "Between 0.5 and 5 eV, a small sphere of it in water absorbs with its most prominent peak at 2.20 eV, where its cross-section for each volume is 22 μm² per μm³ and ε is −3.0 + 8.1i for the polarisation that absorbs most. By 5 eV that cross-section has risen further, to 56. The sphere's plasmon needs ε₁ near −3.5 and a small ε₂.", "From 6.19 eV to 7.02 eV, ε₁ is negative for one polarisation and positive for another, and that is the widest of several such stretches. But to count as hyperbolic it has to be larger in size than ε₂ in both, and no such range is 0.05 eV wide. Within that stretch it comes nearest at 6.84 eV, where ε is 0.78 + 6.3i across c and −1.3 + 6.5i along c."]}, "run_times": {"this_property": ["r²SCAN single point with independent-particle optics (11 atoms, 324 k-points, 162-point k-mesh for the optics, 153 bands, k·p interpolation between the k-points): 1.7 min on 4 vCPUs (AMD EPYC)."]}}